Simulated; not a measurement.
{"material": "amorphous Sb₆₀Te₄₀", "family": "selector and phase-change alloys", "design": {"base": "Sb", "second": "Te", "second_percent": 40, "third": null, "third_percent": 0, "fourth": null, "fourth_percent": 0}, "nominal_atomic_percent": {"Sb": 60.0, "Te": 40.0}, "method": "One cell of this glass, which learned potentials quenched from the melt and DFT then relaxed. One cell's values scatter about the glass's. The melts were cooled under a load, which was chosen to bring six trial glasses near their measured densities. So fast a quench leaves more disorder than a real glass has, and the composition may really crystallise or unmix. VASP then calculated the cells in r²SCAN+rVV10 at one k-point, without spin. A cell counts as relaxed if no force is over 0.15 eV/Å. A learned potential proposes how the ions follow a strain or a field, and directions in which it slides are pinned. That can leave one cell's modulus a fifth too high. The moduli are Voigt's averages, an upper bound. Neighbours are counted within 0.4 Å of the sum of their covalent radii but not across four-membered rings, and their means are over the atoms. The mean bond length averages each kind of bond's median. The formation energy is from the elements' crystals and molecules, whose runs had their own cutoff and k-meshes, with no correction. The electrons' responses are plain r²SCAN's. The spectrum is of independent electrons on a finer mesh, with the empty bands raised by HSE06's shift. Tauc's line is fitted where α is 100,000 to 400,000 per cm. The index is at 1550 nm, from that spectrum alone. The index leaves out the defects' absorption, below the Tauc gap or under 0.25 eV in r²SCAN. A nearly gapless cell's index can be a fifth from the others'.", "check_against_measurements": {"summary": "Against measurements on chalcogenide films and glasses, this method's mean error, and its root-mean-square error in a change, were: density 3% low and 4% (32 cases, and 1 with no value); Young's modulus 14% low and 20% (32 cases); index 7% high and 11% (18 cases); dielectric constant κ 4% high and 24% (8 cases, and 2 with no value); Tauc gap 22% low and 29% (27 cases). Over amorphous materials of all sorts, they were 1% high and 2% for 50 bond lengths, and 1% high and 13% for 53 coordination numbers. Between like materials the Tauc gap did no better than predicting no change. There were too few cases to judge dielectric constant κ. No formation energy or thermal conductivity was compared.", "properties": {"density": {"bar": "met", "least_change_taken_as_resolved": "10%"}, "Young's modulus": {"bar": "missed, with an error in a change of 20%, against a bar of 13% and 44% for predicting no change", "least_change_taken_as_resolved": "22%"}, "refractive index": {"bar": "missed, with an error in a change of 11%, against a bar of 3.5% and 22% for predicting no change", "least_change_taken_as_resolved": "13%"}, "mean bond length": {"bar": "missed, with an error in a change of 2.7% among films, against a bar of 2% and 22% for predicting no change", "least_change_taken_as_resolved": "4%"}, "mean coordination number": {"bar": "missed, with an error in a change of 13% (15% among films), against a bar of 10% and 69% for predicting no change", "least_change_taken_as_resolved": "17%"}}, "failed": {"Tauc gap, between like materials": "an error in a change of 29%, against a bar of 9% and 24% for predicting no change"}}, "atoms_in_the_cell": {"Sb": 60, "Te": 40}, "density_g_per_cm3": 5.907, "youngs_modulus_gpa": 22.432, "mean_coordination": 2.78, "mean_bond_length_angstrom": 2.891, "formation_energy_ev_per_atom": 0.052, "refractive_index": 5.408, "tauc_gap_ev": 0.568, "bulk_modulus_gpa": 18.831, "shear_modulus_gpa": 8.618, "hse06_gap_between_levels_at_gamma_ev": 0.655, "failures": ["It gave no response to a field. Its Born charges missed their sum rule by over 0.1 e an atom, as a stalled run's can, and it is left out."], "structure_from_the_learned_potential": {"cubic_cell_side_angstrom": 14.827, "positions_angstrom": {"Sb": [[14.397, 12.133, 12.772], [0.528, 10.222, 4.925], [8.797, 3.814, 8.65], [12.035, 14.306, 5.13], [5.827, 2.518, 11.245], [6.463, 14.749, 13.855], [2.111, 7.217, 4.593], [6.052, 3.004, 8.382], [7.57, 10.485, 9.165], [3.639, 11.16, 4.616], [6.073, 12.278, 7.445], [9.697, 10.113, 7.262], [8.401, 8.302, 4.607], [4.466, 14.476, 5.067], [1.023, 12.93, 2.039], [7.422, 0.23, 10.265], [9.574, 6.093, 3.103], [9.191, 10.012, 2.281], [4.285, 4.827, 13.182], [9.973, 12.855, 1.955], [3.269, 12.952, 13.703], [3.365, 6.629, 0.464], [8.752, 3.945, 11.616], [0.115, 8.313, 11.666], [8.566, 3.616, 0.03], [10.856, 7.838, 8.617], [12.416, 10.25, 4.885], [9.773, 2.651, 5.783], [3.23, 1.848, 6.451], [9.882, 1.313, 11.303], [0.485, 14.328, 14.372], [11.302, 5.357, 11.528], [0.661, 4.597, 11.64], [14.726, 1.738, 8.624], [14.673, 6.766, 2.858], [7.947, 2.023, 2.507], [11.7, 6.713, 14.078], [0.904, 8.676, 7.33], [2.259, 10.212, 13.419], [8.927, 9.274, 14.305], [1.569, 4.676, 1.667], [8.33, 14.126, 7.429], [8.749, 6.369, 7.268], [5.508, 5.498, 2.163], [13.558, 4.286, 3.895], [0.482, 1.359, 5.713], [7.279, 12.592, 12.086], [13.774, 2.955, 14.82], [2.077, 3.402, 9.409], [0.311, 14.482, 10.575], [3.616, 8.911, 2.702], [3.151, 1.349, 11.113], [4.602, 12.649, 11.115], [12.743, 10.663, 14.65], [1.684, 12.415, 8.926], [3.942, 12.661, 1.707], [4.029, 0.632, 2.395], [4.703, 8.59, 13.109], [0.708, 12.886, 6.234], [6.309, 7.524, 8.347]], "Te": [[12.559, 13.62, 11.247], [9.598, 12.846, 4.988], [3.353, 4.521, 3.92], [2.376, 2.803, 13.668], [1.071, 9.994, 1.213], [9.234, 7.87, 11.289], [14.494, 10.289, 9.346], [6.399, 10.559, 14.397], [4.682, 5.365, 7.65], [12.923, 12.415, 7.128], [1.24, 1.132, 2.738], [6.914, 13.627, 1.596], [11.284, 5.109, 5.522], [11.609, 8.581, 2.428], [12.726, 0.408, 0.55], [9.251, 0.722, 14.042], [5.751, 2.999, 0.403], [3.716, 14.771, 8.483], [12.799, 12.378, 2.582], [7.915, 6.597, 0.522], [11.372, 0.998, 7.546], [12.226, 9.253, 12.084], [14.151, 6.228, 9.678], [2.92, 6.56, 11.226], [4.09, 9.944, 10.622], [3.608, 9.91, 7.199], [0.488, 4.27, 6.061], [12.993, 2.938, 12.091], [10.004, 11.984, 9.387], [7.534, 4.302, 4.207], [6.722, 6.685, 11.022], [12.627, 3.64, 8.773], [6.533, 11.381, 4.773], [14.528, 6.543, 14.063], [11.577, 4.395, 1.022], [12.854, 7.765, 6.388], [10.73, 1.642, 3.241], [10.312, 11.991, 13.895], [6.908, 1.017, 5.534], [5.697, 7.554, 4.405]]}}, "structure_relaxed_by_dft": {"cubic_cell_side_angstrom": 15.166, "positions_angstrom": {"Sb": [[14.729, 12.455, 13.117], [0.419, 10.421, 5.056], [8.836, 3.969, 8.603], [12.345, 14.627, 5.249], [5.99, 2.628, 11.404], [6.705, 0.28, 14.181], [2.368, 7.017, 4.768], [6.04, 3.218, 8.566], [7.775, 10.771, 9.328], [3.785, 11.085, 4.816], [6.258, 12.524, 7.557], [10.203, 10.445, 7.813], [8.592, 8.397, 5.173], [4.61, 14.695, 4.845], [0.973, 13.641, 2.179], [7.452, 0.267, 10.435], [9.835, 6.329, 3.476], [9.461, 10.2, 2.596], [4.289, 5.079, 13.3], [10.224, 12.977, 2.157], [3.048, 13.12, 14.079], [3.34, 6.806, 0.224], [9.053, 3.972, 11.481], [0.208, 8.404, 11.984], [8.852, 4.205, 15.114], [10.963, 7.986, 9.229], [12.639, 10.392, 5.216], [9.893, 2.744, 5.653], [3.387, 1.684, 6.257], [10.049, 1.228, 11.318], [0.266, 14.734, 14.728], [11.765, 5.267, 11.335], [0.675, 4.631, 11.762], [0.277, 1.184, 8.613], [15.155, 6.999, 3.045], [8.313, 2.472, 2.263], [11.861, 6.854, 13.836], [0.732, 8.712, 7.391], [2.404, 10.293, 14.083], [9.181, 9.682, 14.907], [1.404, 4.993, 1.434], [8.382, 14.473, 7.329], [8.818, 6.713, 7.7], [5.474, 5.801, 2.038], [13.778, 4.512, 3.969], [0.636, 1.221, 5.475], [7.349, 13.274, 12.433], [13.847, 3.002, 15.041], [1.979, 3.328, 9.494], [0.533, 14.375, 10.693], [4.081, 8.768, 3.121], [3.319, 1.437, 11.216], [4.605, 13.011, 11.634], [13.004, 10.696, 14.677], [1.832, 12.303, 9.001], [3.769, 13.005, 1.701], [4.483, 0.604, 2.17], [5.005, 9.056, 13.663], [0.748, 12.982, 6.367], [6.346, 7.794, 8.792]], "Te": [[13.002, 13.883, 11.396], [9.94, 13.075, 5.309], [3.332, 4.543, 3.635], [2.5, 2.925, 13.736], [1.611, 10.065, 1.614], [9.292, 8.381, 11.784], [14.9, 10.426, 9.429], [6.617, 10.925, 15.064], [4.586, 5.616, 8.429], [13.289, 12.823, 7.308], [1.384, 1.28, 2.612], [7.078, 14.412, 1.59], [11.583, 5.085, 5.872], [11.901, 8.808, 2.735], [12.82, 0.425, 0.333], [9.467, 1.052, 14.133], [5.898, 3.497, 0.405], [3.529, 15.108, 8.469], [12.903, 12.672, 2.937], [8.241, 6.967, 0.981], [11.241, 1.022, 7.772], [12.435, 9.471, 12.175], [14.458, 6.525, 10.024], [2.718, 6.767, 11.489], [4.565, 10.265, 11.093], [3.578, 9.959, 7.38], [0.528, 4.052, 5.935], [13.19, 2.927, 12.238], [10.115, 12.342, 9.891], [7.652, 4.495, 4.18], [7.036, 6.765, 11.362], [13.118, 2.817, 8.744], [6.654, 11.459, 4.973], [14.67, 6.757, 14.315], [11.794, 4.697, 0.802], [13.015, 7.952, 6.787], [11.04, 1.732, 3.264], [10.71, 12.336, 14.416], [6.983, 0.953, 5.503], [5.962, 7.484, 5.284]]}}, "run_times": ["melt and quench on a learned NEP in LAMMPS, and an anneal on PET-MAD-S 1.6, 6 runs (100 atoms): 1,214 to 1,377 s each on 4 vCPUs (AMD EPYC).", "r²SCAN+rVV10 relaxation in VASP, 6 runs (100 atoms): 715 to 1,562 s each on 16 vCPUs (AMD EPYC, Intel Xeon).", "r²SCAN response to a field in VASP, with no result, 3 runs: 63 to 84 s each on 16 vCPUs (AMD EPYC, Intel Xeon).", "r²SCAN+rVV10 elastic constants in VASP, 6 runs (100 atoms): 934 to 1,806 s each on 16 vCPUs (AMD EPYC, Intel Xeon).", "HSE06 levels in VASP, 4 runs (100 atoms): 177 to 224 s each on 16 vCPUs (AMD EPYC, Intel Xeon).", "r²SCAN optical spectrum in VASP, 4 runs (100 atoms): 425 to 748 s each on 16 vCPUs (AMD EPYC, Intel Xeon).", "r²SCAN response to a field in VASP (100 atoms): 3,913 s on 16 vCPUs (Intel Xeon)."]}